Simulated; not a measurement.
{"formula": "PdRhTe6", "space_group": "R-3", "property": "electric field gradients and quadrupole couplings", "method": {"name": "r²SCAN+rVV10", "program": "our DFT code", "known_error": "In our tests on 74 crystals, 83 quadrupole couplings of various elements lay typically 10% from the measured ones, and within 25% four times in five, though small ones can be far off."}, "notes": ["The gradients are for atoms at rest. Vzz is the tensor's principal value of largest size. A coupling is the size of eQVzz/h, for the isotope's tabulated quadrupole moment Q (Stone, IAEA, INDC(NDS)-0833, 2021).", "Spin–orbit coupling is left out, which can move the gradients at and beside Te. In our tests it moved some heavy elements' by next to nothing, and Bi's in Bi₂Se₃ by over half.", "The gradient at Pd is what is left of large parts that cancel. In our repeats of gradients over 0.3 × 10²¹ V/m² that passed our other checks, our DFT code's and VASP's sizes differed by over a quarter at 3 of 36 sites of Pd and 12 of 55 of Pt."], "caution": "Some of these results are doubtful; see the notes after them.", "structure": {"cell": {"a": 6.617, "c": 15.912}, "sites": [["Pd", "3a", 0, 0, 0], ["Rh", "3b", 0, 0, 0.5], ["Te", "18f", 0.0084, 0.3052, 0.2505]], "relaxed_in": "r²SCAN+rVV10", "starting_structure": "a calculated one from the Alexandria database"}, "values": {"sites": {"Pd": {"Vzz_1e21_V_per_m2": -1.9, "asymmetry": 0.0, "Vzz_axis": "along c", "isotope": "105Pd", "quadrupole_coupling_size_MHz": 30.3, "highest_NQR_line_MHz": 9.1}, "Rh": {"Vzz_1e21_V_per_m2": -2.45, "asymmetry": 0.0}, "Te": {"Vzz_1e21_V_per_m2": -18.0, "asymmetry": 0.59}}}, "ground_state": {"method": "r²SCAN+rVV10", "program": "our DFT code", "energy_above_hull_meV_per_atom": 87, "magnetic_order": "none"}, "notes_on_the_results": {"notes": ["By Löwdin's projections, Pd's d orbitals hold 9.18 electrons, and dxy + dx²−y² − (dxz + dyz)/2 − dz² is −0.07, with z along the axis of Vzz. These counts move charge from anions to cations, so they compare only between sites with like neighbours, and to about 0.03 electron. A positive imbalance makes Vzz more positive, but uneven p orbitals, which aren't counted, often outweigh it.", "At Rh and Te, a coarser mesh of k-points may change the gradient by up to a quarter, or by 0.04 × 10²¹ V/m² where it is small."]}, "run_times": {"this_property": ["Our DFT code, r²SCAN+rVV10 single point with electric field gradients, 2 runs (8 atoms): 14 s (10×10×10 k-mesh) and 33 s (13×13×13 k-mesh) on 16 vCPUs.", "Our DFT code, r²SCAN+rVV10 single point (8 atoms, 448 k-points): 13 s on 16 vCPUs (AMD EPYC).", "Together these used 16 vCPU-minutes."]}}